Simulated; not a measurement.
{"formula": "Na2LiBr3", "space_group": "Immm", "property": "relaxed structure and formation energy", "method": {"name": "r²SCAN+rVV10", "program": "dft"}, "notes": ["A learned potential took the relaxation's first steps, and DFT finished it. No distortion of lower symmetry was looked for, except any that an order of spins or orbitals brings, so the crystal may be unstable against one.", "The hull is built from a list of measured and predicted phases of these elements, in the same method. Most of those were relaxed by a learned potential and then loosely by DFT, which in a few left the potential's cell as it was.", "A label such as Br1 counts that element's sites, in the structure's order.", "The formation energy is relative to bcc Na, bcc Li and solid Br₂.", "The gap of a halide in r²SCAN+rVV10 is typically 25 to 35% too narrow, by our tests."], "values": {"formation_energy_eV_per_atom": -1.765, "energy_above_hull_meV_per_atom": 13, "cohesive_energy_eV_per_atom": 3.15, "band_gap_eV": 5.15, "gap_is_direct": true, "least_direct_gap_eV": 5.15, "density_g_per_cm3": 3.39, "volume_Å3_per_atom": 23.87, "magnetic_order": "none", "dimensions_of_bonding": 3, "is_polar": false, "nearest_neighbours_Å": {"Li–Br": 2.78, "Na–Br": 2.89}, "neighbours": {"Na": "6 Br (2 at 2.89, 2 at 2.90 and 2 at 2.95 Å) [NaBr₆ octahedron]", "Li": "6 Br (4 at 2.78 and 2 at 2.90 Å) [LiBr₆ octahedron, angles 87 to 93°]", "Br1": "4 Na at 2.89 Å and 2 Li at 2.90 Å", "Br2": "2 Li at 2.78 Å and 4 Na (2 at 2.90 and 2 at 2.95 Å)"}, "lowest_mixture_of_other_formulas": [{"formula": "NaBr", "space_group": "Fm-3m", "share_of_atoms": 0.667, "formation_energy_eV_per_atom": -1.8, "structure_is_from": "the Materials Project"}, {"formula": "LiBr", "space_group": "Fm-3m", "share_of_atoms": 0.333, "formation_energy_eV_per_atom": -1.736, "structure_is_from": "the Materials Project"}], "energy_above_that_mixture_meV_per_atom": 13}, "structure": {"cell": {"a": 4.044, "b": 5.795, "c": 12.223}, "sites": [["Na", "4i", 0, 0, 0.3313], ["Li", "2a", 0, 0, 0], ["Br", "2d", 0.5, 0, 0.5], ["Br", "4j", 0.5, 0, 0.1559]], "relaxed_in": "r²SCAN+rVV10", "before_relaxation": {"source": "a calculated one from the Alexandria database", "space_group": "Immm", "cell": {"a": 4.105, "b": 5.917, "c": 12.486}, "sites": [["Na", "4i", 0, 0, 0.3311], ["Li", "2a", 0, 0, 0], ["Br", "2d", 0.5, 0, 0.5], ["Br", "4j", 0.5, 0, 0.1545]]}}, "notes_on_the_results": {"notes": ["Through its 6 Br, Na shares edges with 7 Na and 5 Li, and corners with 4 Na (Na–Br–Na 174 to 180°) and 2 Li. Through its 6 Br, Li shares edges with 10 Na and 2 Li, and corners with 4 Na and 2 Li (Li–Br–Li 180°).", "Another structure of this formula, one from Alexandria in space group C2/m, lies 2 meV per atom below the crystal, which counts as a tie, and has nearly the same volume.", "No moments survive from a start with parallel spins.", "The band gap is direct, at Γ."], "on_the_method": {"known_error": "On compounds with a large volume per atom in our tests, it missed measured formation enthalpies by 0.06 eV per atom and volumes by 1.7% on average. Its competing phases and elements may have used any of our builds. Put on one zero, their energies agreed within 0.13 meV per atom in nine of ten, but about one magnetic run in fifty ended in another state."}}, "run_times": {"relaxation_and_ground_state": ["The learned potential PET-MAD, first guess at the structure, which DFT may not use (6 atoms): 11 s on 4 vCPUs (AMD EPYC).", "r²SCAN+rVV10 single point, 2 runs (6 atoms): 4 s (64 k-points, spin-polarised) and 9 s (243 k-points) on 4 vCPUs.", "r²SCAN+rVV10 relaxation (6 atoms, 64 k-points, 5 steps): 12 s on 4 vCPUs (Intel Xeon).", "r²SCAN+rVV10 single point with band energies, 2 runs (6 atoms, 64 k-points): 7 s (bands at 4 k-points) and 9 s (bands at 91 k-points) on 4 vCPUs (Intel Xeon).", "Together these used 3.5 vCPU-minutes."]}}